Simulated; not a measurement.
{"formula": "SrC2O4·H2O", "space_group": "P-1", "property": "lattice thermal conductivity", "of": {"temperature_K": 300}, "method": {"name": "harmonic phonons by finite displacements in r²SCAN", "program": "Our DFT code for the forces and phonopy 4.13 for the interpolation, with our own scripts for the force constants and sums", "known_error": "In our tests of r²SCAN, 11 of 136 crystals with a measured structure had an imaginary mode, and in 7 crystals whose lowest mode was at 20i to 73i cm⁻¹, VASP's lay within 9 cm⁻¹ of it."}, "notes": ["The remaining notes are on the crystal's structure and ground state.", "The gap in r²SCAN is typically 20 to 30% too narrow, by our tests."], "caution": "Some of these results are doubtful; see the notes after them.", "structure": {"cell": {"a": 6.501, "b": 6.518, "c": 6.522, "alpha": 77.93, "beta": 70.53, "gamma": 71.35}, "sites": [["Sr", "2i", 0.192, 0.1885, 0.4804], ["H", "2i", 0.283, 0.3131, 0.9918], ["H", "2i", 0.3262, 0.513, 0.0543], ["C", "2i", 0.0647, 0.0637, 0.0331], ["C", "2i", 0.3954, 0.6032, 0.5032], ["O", "2i", 0.0716, 0.0261, 0.2275], ["O", "2i", 0.1515, 0.1946, 0.8856], ["O", "2i", 0.2151, 0.572, 0.502], ["O", "2i", 0.3538, 0.357, 0.0824], ["O", "2i", 0.425, 0.7826, 0.5094]], "relaxed_in": "r²SCAN", "starting_structure": "a calculated one from the Materials Cloud three-dimensional crystals database, as copied in the data set Massive Atomic Diversity"}, "values": {"conductivity_W_per_m_K": null}, "ground_state": {"method": "r²SCAN", "program": "our DFT code", "energy_above_hull_meV_per_atom": 56, "magnetic_order": "none"}, "notes_on_the_results": {"notes": ["No conductivity was calculated, since the Boltzmann equation needs every phonon to be real.", "There are imaginary modes at 8 of the 8 wavevectors that were calculated. The lowest calculated mode is 191i cm⁻¹ at Γ. It has 71% of its kinetic energy on H and 25% on O. H moves furthest. So the crystal would distort at 0 K, unless zero-point motion prevents it. Heat can make such a structure stable, which harmonic phonons can't show."]}, "run_times": {"this_property": ["Our DFT code, r²SCAN single point, 271 runs: from 5 s (20 atoms, 4×4×4 k-mesh) to 16 s (40 atoms, 32 k-points) on 16 vCPUs, summing to 49 min.", "Our DFT code, r²SCAN DFPT permittivity and Born charges with their ground state (20 atoms, 36 k-points, further k-points of its own for the field's response): 13 s on 16 vCPUs (AMD EPYC).", "phonopy, phonon spectrum and thermal properties from given force constants (20 atoms): 10 s on 4 vCPUs (AMD EPYC).", "phonopy, phonon density of states from given force constants (20 atoms): 5 s on 4 vCPUs (AMD EPYC).", "Together these used 13 vCPU-hours."]}}